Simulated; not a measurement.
{"formula": "CaMg14NiO16", "space_group": "Pmmm", "property": "electric field gradients and quadrupole couplings", "method": {"name": "r²SCAN+U (U = 2.4 eV on Ni)", "program": "our DFT code", "known_error": "In our tests on 74 crystals, none a known magnet or with a U, 83 quadrupole couplings lay typically 10% from the measured ones, but small ones can be far off, and in four salts with nearly degenerate d orbitals Fe's Mössbauer splittings were mostly 1.6 to 3 times too large."}, "notes": ["The gradients are for atoms at rest. Vzz is the tensor's principal value of largest size. A coupling is the size of eQVzz/h, for the isotope's tabulated quadrupole moment Q (Stone, IAEA, INDC(NDS)-0833, 2021). A site's number counts its element's sites in the structure's order.", "The gradient at Ni is less sure than the known error says. In our repeats of gradients over 0.3 × 10²¹ V/m² that passed our other checks, our DFT code's and VASP's sizes differed by over a quarter at 17 of 48 sites of Ni and 12 of 44 of Ir, against 4% of all others.", "The gradients are those of the magnetic state, whose order, uneven filling of the orbitals or slight distortion can give a site a gradient or an asymmetry that the structure's symmetry forbids. Where it makes a site's atoms differ, the largest is given. An NQR line leaves out the hyperfine field of that order, which would split it.", "The remaining notes are on the crystal's structure and ground state.", "In our tests on oxides of divalent Mn or Ni, the gap in r²SCAN with a U was mostly too narrow, by up to 1.8 eV.", "r²SCAN+U can choose the wrong magnetic order, or give one to a crystal that really has none."], "caution": "Some of these results are doubtful; see the notes after them.", "values": {"sites": {"Ca": {"Vzz_1e21_V_per_m2": -4.27, "asymmetry": 0.16, "isotope": "43Ca", "quadrupole_coupling_size_MHz": 4.21, "highest_NQR_line_MHz": 0.9}, "Mg1": {"Vzz_1e21_V_per_m2": -1.97, "asymmetry": 0.1, "Vzz_axis": "along c (towards a neighbouring O)", "isotope": "25Mg", "quadrupole_coupling_size_MHz": 9.48, "highest_NQR_line_MHz": 2.84}, "Mg2": {"Vzz_1e21_V_per_m2": 0.4, "asymmetry": 0.47, "Vzz_axis": "along a (towards a neighbouring O)", "isotope": "25Mg", "quadrupole_coupling_size_MHz": 1.92, "highest_NQR_line_MHz": 0.555}, "Mg3": {"Vzz_1e21_V_per_m2": 0.24, "asymmetry": 0.02, "Vzz_axis": "along a (towards a neighbouring O)", "isotope": "25Mg", "quadrupole_coupling_size_MHz": 1.14, "highest_NQR_line_MHz": 0.343}, "Mg4": {"Vzz_1e21_V_per_m2": -0.144, "asymmetry": 0.57, "Vzz_axis": "along b (towards a neighbouring O)", "isotope": "25Mg", "quadrupole_coupling_size_MHz": 0.692, "highest_NQR_line_MHz": 0.197}, "Mg5": {"Vzz_1e21_V_per_m2": 0.144, "asymmetry": 0.87, "Vzz_axis": "along a (towards a neighbouring O)", "isotope": "25Mg", "quadrupole_coupling_size_MHz": 0.695, "highest_NQR_line_MHz": 0.188}, "Mg6": {"Vzz_1e21_V_per_m2": 0.18, "asymmetry": 0.57, "Vzz_axis": "along a (towards a neighbouring O)", "isotope": "25Mg", "quadrupole_coupling_size_MHz": 0.865, "highest_NQR_line_MHz": 0.246}, "Mg7": {"Vzz_1e21_V_per_m2": -0.24, "asymmetry": 0.34, "Vzz_axis": "at 41° to its shortest bond (to O)", "isotope": "25Mg", "quadrupole_coupling_size_MHz": 1.14, "highest_NQR_line_MHz": 0.334}, "Ni": {"Vzz_1e21_V_per_m2": -6.27, "asymmetry": 0.09, "isotope": "61Ni", "quadrupole_coupling_size_MHz": 24.6, "highest_NQR_line_MHz": 12.3}, "O1": {"Vzz_1e21_V_per_m2": -6.0, "asymmetry": 0.0, "isotope": "17O", "quadrupole_coupling_size_MHz": 3.71, "highest_NQR_line_MHz": 1.11}, "O2": {"Vzz_1e21_V_per_m2": 0.73, "asymmetry": 0.03, "isotope": "17O", "quadrupole_coupling_size_MHz": 0.452, "highest_NQR_line_MHz": 0.136}, "O3": {"Vzz_1e21_V_per_m2": 4.44, "asymmetry": 0.2, "isotope": "17O", "quadrupole_coupling_size_MHz": 2.75, "highest_NQR_line_MHz": 0.818}, "O4": {"Vzz_1e21_V_per_m2": -0.105, "asymmetry": 0.88, "isotope": "17O", "quadrupole_coupling_size_MHz": 0.065, "highest_NQR_line_MHz": 0.018}, "O5": {"Vzz_1e21_V_per_m2": 0.46, "asymmetry": 0.78, "isotope": "17O", "quadrupole_coupling_size_MHz": 0.283, "highest_NQR_line_MHz": 0.078}, "O6": {"Vzz_1e21_V_per_m2": 0.49, "asymmetry": 0.54, "isotope": "17O", "quadrupole_coupling_size_MHz": 0.306, "highest_NQR_line_MHz": 0.087}, "O7": {"Vzz_1e21_V_per_m2": -2.68, "asymmetry": 0.15, "isotope": "17O", "quadrupole_coupling_size_MHz": 1.66, "highest_NQR_line_MHz": 0.496}, "O8": {"Vzz_1e21_V_per_m2": 1.84, "asymmetry": 0.32, "isotope": "17O", "quadrupole_coupling_size_MHz": 1.14, "highest_NQR_line_MHz": 0.335}, "O9": {"Vzz_1e21_V_per_m2": 0.104, "asymmetry": 0.32, "isotope": "17O", "quadrupole_coupling_size_MHz": 0.064, "highest_NQR_line_MHz": 0.019}}}, "structure": {"cell": {"a": 4.269, "b": 8.483, "c": 8.49}, "sites": [["Ca", "1a", 0, 0, 0], ["Mg", "1c", 0, 0, 0.5], ["Mg", "1g", 0, 0.5, 0.5], ["Mg", "2o", 0.5, 0.2567, 0], ["Mg", "2p", 0.5, 0.251, 0.5], ["Mg", "2s", 0.5, 0, 0.2556], ["Mg", "2t", 0.5, 0.5, 0.2494], ["Mg", "4u", 0, 0.2538, 0.2529], ["Ni", "1e", 0, 0.5, 0], ["O", "1b", 0.5, 0, 0], ["O", "1d", 0.5, 0, 0.5], ["O", "1f", 0.5, 0.5, 0], ["O", "1h", 0.5, 0.5, 0.5], ["O", "2m", 0, 0.2627, 0], ["O", "2n", 0, 0.2528, 0.5], ["O", "2q", 0, 0, 0.2637], ["O", "2r", 0, 0.5, 0.2537], ["O", "4v", 0.5, 0.2504, 0.2496]], "relaxed_in": "r²SCAN+U (U = 2.4 eV on Ni)", "starting_structure": "a calculated one from the Materials Project"}, "ground_state": {"method": "r²SCAN+U", "program": "our DFT code", "energy_above_hull_meV_per_atom": 37, "magnetic_order": "antiferromagnetic"}, "notes_on_the_results": {"notes": ["Where the asymmetry is near 1, Vzz's sign and axis say little."]}, "run_times": {"this_property": ["Our DFT code, r²SCAN+U single point with electric field gradients (64 atoms, 72 k-points, spin-polarised): 40 s on 16 vCPUs (AMD EPYC)."]}}